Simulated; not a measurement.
{"formula": "Ba2UPuS6", "space_group": "P2_1/c", "property": "effective masses", "method": {"name": "r²SCAN+rVV10 without spin–orbit coupling or phonons, as the bare bands' conductivity masses, averaged over each edge's carriers at 300 K", "program": "The DFT code and BoltzTraP2 26.3.1"}, "notes": ["A carrier's mass is the harmonic mean over directions.", "The distance to the next band is the least at one k-point, among the states within 0.1 eV of the edge.", "A density-of-states mass is that of one band with both spins which would hold as many carriers.", "The moments are held in their order, which a real crystal may have lost at 300 K. Another order, even of nearly the same energy, can halve or double a heavy mass.", "In reality an actinide's 5f bands are much changed by spin–orbit coupling and by correlation, which are left out, so the figures for any edge that is made of them are only a rough guide.", "Coordinates of k are in the reciprocal axes of the conventional cell.", "The remaining notes are on the crystal's structure and ground state.", "A partly filled 5f shell has several states in r²SCAN, and a calculation can end in one that is up to 0.1 eV per atom above the lowest, with another gap and another ranking of the magnetic orders.", "The ground state's moments on uranium and plutonium are the spins alone, without the orbital moments that spin–orbit coupling brings. The real moments on uranium and plutonium, and their order, may be quite different, or they may vanish.", "r²SCAN puts the filled 5f levels of uranium and plutonium too high and the empty ones too low, so the real gap may be much wider than r²SCAN's.", "The ground state's two gaps alone don't show whether spin–orbit coupling has inverted the bands.", "With spin–orbit coupling a gap in r²SCAN+rVV10 is usually too narrow, unless the bands are inverted, so it needn't be nearer the real one than the gap without.", "r²SCAN+rVV10 can choose the wrong magnetic order, or give one to a crystal that really has none."], "caution": "Some of these results are doubtful; see the notes after them.", "structure": {"cell": {"a": 7.17, "b": 7.483, "c": 12.58, "beta": 124.65}, "sites": [["Ba", "4e", 0.2318, 0.0629, 0.7499], ["U", "2a", 0, 0, 0], ["Pu", "2d", 0.5, 0, 0.5], ["S", "4e", 0.1463, 0.2089, 0.4523], ["S", "4e", 0.2502, 0.6958, 0.4555], ["S", "4e", 0.3317, 0.0223, 0.2437]], "relaxed_in": "r²SCAN+rVV10", "starting_structure": "a calculated one from the Alexandria database"}, "values": {"electron_mass_mₑ": 2.6, "electron_masses_by_direction_mₑ": {"at 19° from the normal to the ab plane": 1.6, "along b": 3.2, "at 19° from a": 4.3}, "electron_density_of_states_mass_mₑ": 2.6, "effective_density_of_conduction_states_at_300_K_per_cm3": 1.1e+20, "conduction_bottom_at": "Γ", "distance_to_the_next_conduction_band_of_its_spin_eV": 0.0, "distance_to_the_conduction_bottom_of_the_other_spin_eV": 0.68, "hole_mass_mₑ": 6.9, "hole_masses_by_direction_mₑ": {"at 16° from the normal to the bc plane": 4.1, "along b": 8.5, "at 16° from c": 14}, "hole_density_of_states_mass_mₑ": 2.5, "effective_density_of_valence_states_at_300_K_per_cm3": 9.7e+19, "valence_top_at": "zone-boundary point k = (0.5, 0, 0)", "distance_to_the_next_valence_band_of_its_spin_eV": 0.0, "distance_to_the_valence_top_of_the_other_spin_eV": 1.4}, "ground_state": {"method": "r²SCAN+rVV10", "program": "dft", "energy_above_hull_meV_per_atom": 0, "magnetic_order": "ferromagnetic"}, "notes_on_the_results": {"notes": ["Spin–orbit coupling, which is left out, takes much of r²SCAN+rVV10's gap, so the real masses may be far from these, and even several times lighter.", "The conduction band comes within 0.02 eV of its bottom at the zone-boundary point k = (0.5, 0, 0) too.", "HSE06 puts the conduction bottom at zone-boundary point k = (0.5, 0, 0), so the electrons' masses may differ from these.", "HSE06 puts the valence top at zone-boundary point k = (0, 0.5, 0.5), so the holes' masses may differ from these.", "The gap of these bands, 0.36 eV, is well under HSE06's, 1.76, so their edges may be other states than the real ones, or have other shapes."], "on_the_method": {"known_error": "We have no test on magnets or on bands as narrow as its holes', whose masses depend strongly on the functional, and whose real carriers often hop as small polarons."}}, "run_times": {"this_property": ["r²SCAN+rVV10 single point with band energies, 7 runs (20 atoms, 72 k-points, spin-polarised): from 5.7 min (bands at 12 k-points) to 18 min (bands at 320 k-points) on 16 vCPUs, summing to 92 min.", "BoltzTraP2, band interpolation and Boltzmann transport (20 atoms, 14 bands, 497 irreducible k-points): 14 s on 4 vCPUs (AMD EPYC).", "Together these used 24 vCPU-hours."]}}